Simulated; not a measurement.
{"material": "amorphous Nd₂O₃ on monolayer MoTe₂", "family": "amorphous insulators on monolayer channels", "design": {"channel": "MoTe2", "host": "Nd", "guest": null, "share": 0.5, "nitrogen": 0}, "what": "one periodic stack of amorphous Nd₂O₃ and monolayer MoTe₂, with two interfaces", "formula": "Mo12Nd50H8O79Te24", "method": "A stack is periodic, with one perfect trigonal prismatic sheet of 12 formula units between the two faces of a film of the insulator. The film was melted and quenched alone by the learned potential PET-MAD, with every mass set to 25 u, and four hydrogens on each face, which extra anions balance (two H₂O in an oxide). Restraints kept it within 21 Å, the anions apart, and each hydrogen on an anion near its face. That potential, with D3's dispersion, laid the sheet on the film and set the stack's height. Then r²SCAN+rVV10 relaxed its atoms for up to about eight steps at Γ, and r²SCAN at one other k-point lined up the sheet and the film's middle by the potentials at their atoms. The insulator's edges are medians over 6 cells of the glass alone, which PET-MAD quenched and r²SCAN relaxed. They are from PBE0 with 1/ε∞ of exact exchange, in one snapshot of PET-MAD's zero-point and 300 K vibrations. The sheet is cut from the 2H crystal, as r²SCAN+rVV10 relaxes that. Its edges are the free sheet's in HSE06, each moved as spin–orbit coupling moves r²SCAN's. The code is our DFT code, but for the crystal, the spin–orbit shifts and the glass's ε∞, which are VASP's.", "check_against_measurements": {"summary": "This method failed its check, against 20 barriers for holes by photoemission on MoS₂ and WS₂ of one or more layers. A change of insulator was 1.31 eV off (root mean square), where 0.5 was allowed and predicting no change gives 1.28. The values were 1.0 eV off, and the worst, one each of TiO₂ and ZnO, 2.5 eV. Three changes of channel on silica were 0.95 eV off, against 0.57. Six conduction edges by internal photoemission were from 0.4 eV too low to 1.4 eV too high. These figures are from before hydrogen was tethered to the anions in the melt. The channel's gap, which the barrier for electrons subtracts, is unchecked, as are the density, the permittivity and the bonds.", "properties": {}}, "known_limit": "Where our DFT code holds a lanthanide's 4f shell in the core, it uses pslibrary's PAW files with an added f projector. That projector was set by agreement with VASP, so a repeat in VASP isn't wholly independent.", "caveats": ["The barriers rest on the dipoles of the film's faces, which the potential and the assumed amount of hydrogen set, and the standard errors leave that out. The potential feels no long-range field, and nothing keeps a film unpolarised. So a stack's barriers are for the film's middle, between faces whose own can differ by 2 eV. An insulator that is grown on a sheet may meet it quite differently, and its screening of the sheet's gap isn't included.", "A stack has a gap if r²SCAN gives it over 0.3 eV at its one k-point. The others are averaged in, and the mean is unsound if they are the majority.", "The learned potential treated Nd as La. DFT has Nd with its 4f shell in the core, so the edges leave out any 4f levels.", "By our own rule, a cell is partly crystallised if its cations' strongest Bragg peak is over half a perfect crystal's. Glassy ones have 0.15 to 0.4 of it, and some lie between.", "The hybrid's gaps of these glasses can miss those of real films by about 2 eV either way. Silica's is 9.9 eV against a measured 8.9 (Afanas'ev and Stesmans, 2000).", "The quick quench leaves defects in some films, such as molecules of water, or silicon with under four anions."], "this_stack": {"electron_barrier_ev": 2.607, "hole_barrier_ev": 0.972, "r2scan_gap_at_one_k_point_ev": 0.99}, "mean_of_all_stacks": {"electron_barrier_ev": 2.948, "hole_barrier_ev": 0.632, "percent_with_a_gap": 93.75}, "partly_crystallised": false, "strongest_bragg_peak_of_the_cations": 0.37, "closest_pair_across_without_hydrogen": {"atoms": "Te–O", "angstrom": 3.15}, "hydrogens_on_no_anion": 0, "quench_ps": 15.3, "structure_from_learned_potential": {"lattice_angstrom": [[12.271, 0.0, 0.0], [-6.135, 10.627, 0.0], [0.0, 0.0, 25.665]], "sites_fractional": [["Mo", 0.1797, 0.6735, 0.0767], ["Te", 0.8443, 0.3358, 0.0073], ["Te", 0.8473, 0.3386, 0.148], ["Mo", 0.3503, 0.004, 0.0807], ["Te", 0.0123, 0.6716, 0.0071], ["Te", 0.0155, 0.6705, 0.1472], ["Mo", 0.1809, 0.1724, 0.08], ["Te", 0.8486, 0.838, 0.0089], ["Te", 0.8458, 0.8343, 0.1498], ["Mo", 0.3502, 0.5025, 0.0761], ["Te", 0.013, 0.1669, 0.0093], ["Te", 0.0143, 0.1727, 0.1499], ["Mo", 0.5123, 0.8355, 0.0795], ["Te", 0.1785, 0.5022, 0.0074], ["Te", 0.18, 0.5036, 0.1416], ["Mo", 0.5112, 0.3346, 0.0778], ["Te", 0.1811, 0.0026, 0.0121], ["Te", 0.1807, 0.0035, 0.1496], ["Mo", 0.6806, 0.6721, 0.0779], ["Te", 0.3454, 0.3329, 0.0068], ["Te", 0.3486, 0.339, 0.1488], ["Mo", 0.8491, 0.0029, 0.0807], ["Te", 0.5157, 0.6724, 0.0067], ["Te", 0.5121, 0.6682, 0.1475], ["Mo", 0.6799, 0.1724, 0.0792], ["Te", 0.3491, 0.838, 0.0099], ["Te", 0.3454, 0.834, 0.1499], ["Mo", 0.8482, 0.5042, 0.0773], ["Te", 0.5134, 0.1688, 0.0083], ["Te", 0.5158, 0.1731, 0.1493], ["Mo", 0.0117, 0.8352, 0.0796], ["Te", 0.6792, 0.5028, 0.0083], ["Te", 0.679, 0.5033, 0.1462], ["Mo", 0.0087, 0.3328, 0.0771], ["Te", 0.6823, 0.0047, 0.0123], ["Te", 0.6791, 0.0036, 0.1497], ["Nd", 0.7555, 0.972, 0.7256], ["O", 0.1405, 0.284, 0.7997], ["O", 0.3999, 0.5778, 0.6127], ["Nd", 0.2503, 0.3535, 0.6186], ["O", 0.6612, 0.4842, 0.6969], ["Nd", 0.6971, 0.8705, 0.6007], ["O", 0.3713, 0.0148, 0.4965], ["O", 0.1984, 0.4968, 0.2656], ["Nd", 0.0965, 0.6833, 0.8051], ["O", 0.6068, 0.2409, 0.5983], ["Nd", 0.1891, 0.464, 0.7505], ["O", 0.8796, 0.0979, 0.331], ["O", 0.9251, 0.3573, 0.298], ["Nd", 0.8107, 0.7536, 0.499], ["Nd", 0.9104, 0.2541, 0.8115], ["O", 0.316, 0.9009, 0.805], ["O", 0.5611, 0.2651, 0.4844], ["O", 0.2234, 0.7778, 0.295], ["O", 0.9299, 0.1959, 0.7274], ["Nd", 0.7543, 0.44, 0.7719], ["O", 0.1402, 0.0672, 0.8843], ["Nd", 0.5283, 0.592, 0.6866], ["O", 0.6758, 0.7819, 0.2762], ["Nd", 0.9584, 0.6506, 0.4125], ["O", 0.9685, 0.8426, 0.4373], ["Nd", 0.1639, 0.957, 0.4711], ["Nd", 0.3076, 0.6858, 0.6473], ["Nd", 0.0359, 0.1734, 0.5166], ["Nd", 0.0976, 0.1389, 0.7328], ["O", 0.9214, 0.2705, 0.5426], ["O", 0.158, 0.7483, 0.4627], ["Nd", 0.742, 0.6247, 0.3156], ["O", 0.749, 0.0778, 0.6457], ["O", 0.4996, 0.9766, 0.8865], ["Nd", 0.0516, 0.9804, 0.608], ["O", 0.0788, 0.5816, 0.3691], ["Nd", 0.3862, 0.2769, 0.3027], ["Nd", 0.6985, 0.9906, 0.4776], ["O", 0.1385, 0.1128, 0.315], ["O", 0.5135, 0.7407, 0.8424], ["O", 0.9168, 0.4662, 0.463], ["O", 0.6467, 0.1484, 0.3407], ["O", 0.0865, 0.7889, 0.8767], ["Nd", 0.7697, 0.322, 0.5225], ["O", 0.2272, 0.7285, 0.7229], ["Nd", 0.6526, 0.9267, 0.8823], ["O", 0.3206, 0.3699, 0.7045], ["O", 0.7285, 0.1821, 0.4501], ["Nd", 0.1366, 0.51, 0.4832], ["Nd", 0.0722, 0.2749, 0.3071], ["Nd", 0.4965, 0.1065, 0.4164], ["O", 0.9671, 0.789, 0.3296], ["Nd", 0.8763, 0.7645, 0.717], ["Nd", 0.6107, 0.4358, 0.4283], ["Nd", 0.6668, 0.9689, 0.3294], ["Nd", 0.5424, 0.0325, 0.637], ["O", 0.3828, 0.6213, 0.7293], ["O", 0.0735, 0.3333, 0.404], ["O", 0.651, 0.9996, 0.7946], ["O", 0.6126, 0.7529, 0.5042], ["O", 0.4474, 0.4713, 0.874], ["O", 0.6744, 0.7399, 0.7433], ["O", 0.4224, 0.2616, 0.388], ["O", 0.9271, 0.9615, 0.7687], ["O", 0.8676, 0.9133, 0.6597], ["Nd", 0.5298, 0.1188, 0.8126], ["Nd", 0.6893, 0.4755, 0.6085], ["O", 0.1957, 0.1094, 0.5401], ["O", 0.7312, 0.8985, 0.4001], ["Nd", 0.2947, 0.9423, 0.8942], ["O", 0.8581, 0.9646, 0.5324], ["Nd", 0.2886, 0.7673, 0.3831], ["O", 0.5886, 0.4102, 0.2794], ["O", 0.7375, 0.2734, 0.8173], ["Nd", 0.0565, 0.5795, 0.2821], ["Nd", 0.2628, 0.3222, 0.4201], ["Nd", 0.0536, 0.6863, 0.587], ["O", 0.6819, 0.5312, 0.5177], ["O", 0.5782, 0.9516, 0.5525], ["O", 0.8518, 0.5452, 0.2558], ["O", 0.0994, 0.1089, 0.4368], ["O", 0.2516, 0.6204, 0.8259], ["O", 0.8228, 0.6377, 0.8018], ["O", 0.5396, 0.8416, 0.6707], ["O", 0.4001, 0.0994, 0.2733], ["O", 0.7458, 0.6464, 0.4127], ["O", 0.8823, 0.4859, 0.5942], ["O", 0.2298, 0.1014, 0.6613], ["Nd", 0.9663, 0.8765, 0.8466], ["Nd", 0.4329, 0.2596, 0.7065], ["O", 0.8666, 0.113, 0.8836], ["O", 0.4045, 0.1458, 0.8741], ["O", 0.5322, 0.3268, 0.7875], ["O", 0.4577, 0.4834, 0.4516], ["Nd", 0.7087, 0.3184, 0.283], ["O", 0.3295, 0.8784, 0.6102], ["O", 0.0567, 0.8324, 0.7659], ["Nd", 0.1806, 0.9363, 0.3031], ["O", 0.4565, 0.3731, 0.5979], ["Nd", 0.6266, 0.6415, 0.8286], ["O", 0.2754, 0.9575, 0.3839], ["O", 0.7632, 0.8062, 0.8752], ["O", 0.9848, 0.4633, 0.7789], ["O", 0.7766, 0.45, 0.3609], ["Nd", 0.4291, 0.5999, 0.2858], ["O", 0.0429, 0.8058, 0.6554], ["O", 0.29, 0.3897, 0.3297], ["O", 0.1387, 0.4442, 0.6604], ["O", 0.5431, 0.5729, 0.3444], ["Nd", 0.4165, 0.1844, 0.5527], ["O", 0.331, 0.647, 0.4497], ["O", 0.5029, 0.9173, 0.4318], ["Nd", 0.8779, 0.3248, 0.3894], ["O", 0.0082, 0.818, 0.5432], ["Nd", 0.4882, 0.547, 0.5385], ["O", 0.2687, 0.1323, 0.7672], ["Nd", 0.3693, 0.8303, 0.517], ["Nd", 0.9551, 0.9724, 0.3729], ["O", 0.0468, 0.1851, 0.6146], ["O", 0.6665, 0.6635, 0.6094], ["Nd", 0.4323, 0.8025, 0.7761], ["O", 0.4606, 0.7557, 0.3385], ["O", 0.2219, 0.3776, 0.5152], ["O", 0.4695, 0.0844, 0.715], ["Nd", 0.9274, 0.2765, 0.6391], ["Nd", 0.2379, 0.9294, 0.715], ["Nd", 0.3227, 0.2577, 0.8416], ["Nd", 0.534, 0.6918, 0.4154], ["O", 0.205, 0.6353, 0.5579], ["H", 0.8336, 0.5567, 0.2204], ["H", 0.7168, 0.8134, 0.2431], ["H", 0.1906, 0.4905, 0.2279], ["H", 0.4265, 0.048, 0.2551], ["H", 0.9252, 0.1298, 0.9115], ["H", 0.415, 0.5095, 0.8975], ["H", 0.3154, 0.6259, 0.8497], ["H", 0.121, 0.091, 0.9173]]}, "structure_after_r2scan": {"lattice_angstrom": [[12.271, 0.0, 0.0], [-6.135, 10.627, 0.0], [0.0, 0.0, 25.665]], "sites_fractional": [["Mo", 0.1906, 0.6519, 0.0712], ["Te", 0.8566, 0.3038, 0.9978], ["Te", 0.8555, 0.3027, 0.145], ["Mo", 0.3749, 0.971, 0.072], ["Te", 0.0234, 0.6364, 0.998], ["Te", 0.0268, 0.6357, 0.1448], ["Mo", 0.1904, 0.1535, 0.0731], ["Te", 0.8591, 0.8034, 0.9986], ["Te", 0.8571, 0.802, 0.1459], ["Mo", 0.374, 0.4694, 0.0709], ["Te", 0.0232, 0.1359, 0.9994], ["Te", 0.023, 0.1371, 0.1459], ["Mo", 0.5084, 0.7867, 0.0713], ["Te", 0.1893, 0.4682, 0.0068], ["Te", 0.1901, 0.4683, 0.1328], ["Mo", 0.5065, 0.2858, 0.0726], ["Te", 0.1896, 0.9704, 0.0102], ["Te", 0.1909, 0.9696, 0.1368], ["Mo", 0.6914, 0.6527, 0.072], ["Te", 0.3566, 0.3009, 0.9984], ["Te", 0.3577, 0.3047, 0.1459], ["Mo", 0.8737, 0.9691, 0.0726], ["Te", 0.5254, 0.6364, 0.9978], ["Te", 0.5226, 0.6354, 0.1445], ["Mo", 0.6898, 0.1525, 0.0712], ["Te", 0.3575, 0.8026, 0.9988], ["Te", 0.3578, 0.8027, 0.1446], ["Mo", 0.8739, 0.4698, 0.0719], ["Te", 0.5242, 0.1373, 0.9971], ["Te", 0.5249, 0.1364, 0.1455], ["Mo", 0.0078, 0.7861, 0.0726], ["Te", 0.6902, 0.4686, 0.0082], ["Te", 0.6911, 0.4695, 0.1355], ["Mo", 0.0054, 0.2855, 0.0717], ["Te", 0.6919, 0.9698, 0.0088], ["Te", 0.6893, 0.9693, 0.1355], ["Nd", 0.7535, 0.9767, 0.7243], ["O", 0.1342, 0.2887, 0.7938], ["O", 0.3989, 0.5872, 0.6137], ["Nd", 0.2469, 0.3689, 0.6167], ["O", 0.6365, 0.4685, 0.6972], ["Nd", 0.6924, 0.8715, 0.6035], ["O", 0.3715, 0.0285, 0.4998], ["O", 0.2053, 0.5142, 0.2664], ["Nd", 0.0947, 0.6865, 0.8003], ["O", 0.596, 0.2424, 0.6031], ["Nd", 0.1819, 0.4694, 0.7469], ["O", 0.8745, 0.1274, 0.3475], ["O", 0.9288, 0.3732, 0.3064], ["Nd", 0.8164, 0.7758, 0.4968], ["Nd", 0.9047, 0.2657, 0.8053], ["O", 0.3226, 0.9036, 0.8038], ["O", 0.5659, 0.2844, 0.491], ["O", 0.2131, 0.7946, 0.3025], ["O", 0.9205, 0.1984, 0.7244], ["Nd", 0.7334, 0.4394, 0.7711], ["O", 0.1009, 0.0881, 0.8815], ["Nd", 0.5197, 0.5886, 0.6873], ["O", 0.6602, 0.751, 0.2757], ["Nd", 0.9636, 0.6569, 0.4244], ["O", 0.9774, 0.8574, 0.4356], ["Nd", 0.1647, 0.9717, 0.4727], ["Nd", 0.306, 0.6938, 0.6473], ["Nd", 0.0347, 0.1764, 0.5209], ["Nd", 0.0918, 0.1473, 0.7255], ["O", 0.8704, 0.2204, 0.5427], ["O", 0.1648, 0.7681, 0.465], ["Nd", 0.7488, 0.6436, 0.3257], ["O", 0.7425, 0.0732, 0.6468], ["O", 0.5142, 0.9981, 0.8928], ["Nd", 0.0446, 0.9762, 0.6068], ["O", 0.0853, 0.5993, 0.3766], ["Nd", 0.3896, 0.2891, 0.3141], ["Nd", 0.7075, 0.0152, 0.4904], ["O", 0.1353, 0.1355, 0.3237], ["O", 0.5145, 0.7545, 0.8419], ["O", 0.9312, 0.4777, 0.4728], ["O", 0.6137, 0.1579, 0.3412], ["O", 0.0866, 0.7943, 0.874], ["Nd", 0.7662, 0.3266, 0.5245], ["O", 0.2214, 0.7311, 0.7219], ["Nd", 0.6632, 0.9483, 0.8724], ["O", 0.3097, 0.3679, 0.7016], ["O", 0.7253, 0.192, 0.448], ["Nd", 0.1499, 0.5316, 0.4845], ["Nd", 0.0793, 0.2957, 0.3182], ["Nd", 0.4984, 0.1281, 0.4245], ["O", 0.9518, 0.8305, 0.3264], ["Nd", 0.8734, 0.7757, 0.7164], ["Nd", 0.6068, 0.4566, 0.4363], ["Nd", 0.6563, 0.996, 0.3545], ["Nd", 0.5399, 0.0368, 0.6399], ["O", 0.374, 0.6214, 0.7262], ["O", 0.0877, 0.3599, 0.4068], ["O", 0.6353, 0.0008, 0.7892], ["O", 0.6176, 0.7686, 0.5128], ["O", 0.4401, 0.4737, 0.8575], ["O", 0.6662, 0.7434, 0.7429], ["O", 0.4221, 0.2764, 0.3984], ["O", 0.9262, 0.9659, 0.7644], ["O", 0.8663, 0.9212, 0.6588], ["Nd", 0.5159, 0.1221, 0.8085], ["Nd", 0.6792, 0.4717, 0.6102], ["O", 0.1914, 0.1145, 0.5422], ["O", 0.7386, 0.912, 0.4164], ["Nd", 0.3006, 0.9306, 0.8892], ["O", 0.8618, 0.9696, 0.5387], ["Nd", 0.2927, 0.7929, 0.3871], ["O", 0.5896, 0.4257, 0.2877], ["O", 0.7255, 0.2721, 0.8113], ["Nd", 0.0641, 0.5904, 0.2902], ["Nd", 0.2657, 0.3369, 0.4269], ["Nd", 0.0346, 0.6786, 0.5872], ["O", 0.6897, 0.5527, 0.5221], ["O", 0.5701, 0.9539, 0.5575], ["O", 0.8661, 0.5684, 0.2641], ["O", 0.1002, 0.127, 0.4424], ["O", 0.2458, 0.6243, 0.8225], ["O", 0.8113, 0.6402, 0.7982], ["O", 0.5329, 0.8475, 0.6752], ["O", 0.348, 0.1088, 0.2639], ["O", 0.7633, 0.6558, 0.4177], ["O", 0.8688, 0.474, 0.5966], ["O", 0.2235, 0.0937, 0.6589], ["Nd", 0.9723, 0.8854, 0.8411], ["Nd", 0.4207, 0.2571, 0.7033], ["O", 0.8763, 0.1324, 0.8779], ["O", 0.3711, 0.1291, 0.8714], ["O", 0.5157, 0.3157, 0.7864], ["O", 0.4545, 0.5023, 0.4601], ["Nd", 0.7199, 0.3453, 0.296], ["O", 0.332, 0.8893, 0.614], ["O", 0.0535, 0.8348, 0.7644], ["Nd", 0.169, 0.9522, 0.3121], ["O", 0.4514, 0.3795, 0.5992], ["Nd", 0.6314, 0.66, 0.8272], ["O", 0.2788, 0.9801, 0.3885], ["O", 0.7728, 0.8263, 0.8723], ["O", 0.9808, 0.4709, 0.7774], ["O", 0.7829, 0.4598, 0.3712], ["Nd", 0.4398, 0.6136, 0.2986], ["O", 0.0326, 0.802, 0.6538], ["O", 0.2986, 0.4066, 0.336], ["O", 0.1298, 0.4494, 0.6582], ["O", 0.5517, 0.5916, 0.3599], ["Nd", 0.4115, 0.1909, 0.5565], ["O", 0.3395, 0.6787, 0.4555], ["O", 0.5176, 0.942, 0.4315], ["Nd", 0.8894, 0.3407, 0.3969], ["O", 0.0036, 0.818, 0.5415], ["Nd", 0.504, 0.5655, 0.545], ["O", 0.2546, 0.1302, 0.7629], ["Nd", 0.3647, 0.8455, 0.5219], ["Nd", 0.9511, 0.9932, 0.3789], ["O", 0.0484, 0.1895, 0.6168], ["O", 0.6633, 0.6649, 0.6169], ["Nd", 0.4321, 0.8034, 0.7709], ["O", 0.4655, 0.7756, 0.3463], ["O", 0.2049, 0.3845, 0.5175], ["O", 0.4574, 0.0844, 0.7151], ["Nd", 0.9197, 0.2683, 0.6368], ["Nd", 0.2312, 0.9313, 0.7118], ["Nd", 0.3046, 0.2536, 0.834], ["Nd", 0.534, 0.7151, 0.4254], ["O", 0.1992, 0.6508, 0.561], ["H", 0.8439, 0.585, 0.2303], ["H", 0.7058, 0.7948, 0.2451], ["H", 0.2028, 0.5025, 0.2288], ["H", 0.4113, 0.0843, 0.2632], ["H", 0.9493, 0.123, 0.8845], ["H", 0.3988, 0.5154, 0.8728], ["H", 0.3061, 0.6299, 0.8481], ["H", 0.1473, 0.0817, 0.9107]]}, "definitions": "The barrier for holes is the channel's valence edge less the insulator's, and that for electrons is the insulator's conduction edge less the channel's. By our own rule, the glass's valence edge passes over one filled level for every 20 anions, which in oxides usually puts it 0.2 to 0.7 eV under the highest, and with nitrogen can put it further. Its conduction edge passes over up to as many empty levels that are spread over fewer than ten atoms.", "run_times": ["r²SCAN and HSE06 on the channel in our DFT code, 2 runs (3 to 12 atoms): 17 to 235 s each on 16 vCPUs (AMD EPYC, Intel Xeon).", "melt, quench and vibrations of the glass with PET-MAD, 6 runs (95 atoms): 1,860 to 2,078 s each on 4 vCPUs (AMD EPYC).", "r²SCAN relaxation of the glass in our DFT code, 6 runs (95 atoms): 143 to 691 s each on 16 vCPUs (AMD EPYC, Intel Xeon).", "levels of the glass in our DFT code, once with HSE06 and twice with dielectric-dependent PBE0, 6 runs (95 atoms): 255 to 420 s each on 16 vCPUs (AMD EPYC, Intel Xeon).", "melt and quench of the film with PET-MAD, 16 runs (137 atoms): 1,646 to 2,741 s each on 4 vCPUs (AMD EPYC).", "relaxation of the sheet on the film with PET-MAD and D3, 16 runs (173 atoms): 263 to 683 s each on 4 vCPUs (AMD EPYC, Intel Xeon).", "r²SCAN+rVV10 relaxation of the stack in our DFT code, 16 runs (173 atoms): 135 to 342 s each on 16 vCPUs (AMD EPYC, Intel Xeon)."]}